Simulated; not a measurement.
{"formula": "MoB", "space_group": "I4_1/amd", "property": "surface energy and work function", "of": {"face": "(0 0 1)", "termination": "B, with Mo at 0.70 Å beneath it as cut"}, "method": {"name": "r²SCAN on a slab", "program": "dft", "known_error": "In our r²SCAN tests, work functions were 0.2 eV too low on average and up to 0.7 (37 faces of 16 crystals), and five elements' mean surface energies within 21% of measurement; compounds' are untested."}, "notes": ["The surface stress is rough: in our test on one face of a metal, it went from 0.8 to 1.9 N/m with the mesh and the thickness.", "The cut breaks 41.2 Mo–B (2.33 Å), 20.6 B–B (1.87 Å) and 20.6 Mo–Mo (2.89 Å) bonds per nm², for the two new faces together.", "The slab is bare and stoichiometric. A learned potential (PET-OMat) chose its cut and starting positions, from which r²SCAN relaxed it. A reconstruction may have been missed, and no other thickness was tried."], "structure": {"origin_choice": 2, "cell": {"a": 3.115, "c": 16.962}, "sites": [["Mo", "8e", 0, 0.25, 0.0718], ["B", "8e", 0, 0.25, 0.2196]], "relaxed_in": "r²SCAN", "starting_structure": "a measured one from the Crystallography Open Database", "slab": {"atoms": 16, "thickness_A": 17.0, "surface_cell": {"a": 3.12, "b": 3.12, "gamma": 90.0}}}, "values": {"surface_energy_J_per_m2": 2.9, "work_function_eV": 4.59, "tensile_surface_stress_averaged_over_directions_N_per_m": 3.8, "outer_atoms_move_out_from_slab_middle_A": {"B": -0.26}}, "ground_state": {"method": "r²SCAN", "program": "dft", "energy_above_hull_meV_per_atom": 0, "magnetic_order": "none"}, "run_times": {"this_property": ["The learned potential PET-OMat, first guess at the structure, which DFT may not use (8 atoms): 11 s on 4 vCPUs (Intel Xeon).", "The learned potential PET-OMat, screening and relaxations of candidate slabs, 4 runs (at most 112 atoms): from 20 s (1 face) to 2.2 min (12 faces) on 16 vCPUs, summing to 4.3 min.", "r²SCAN relaxation in a fixed cell, 3 runs (cell with vacuum): from 36 s (16 atoms, 144 k-points, 5 steps) to 2.5 min (32 atoms, 60 k-points, 7 steps) on 16 vCPUs (AMD EPYC), summing to 5.5 min.", "r²SCAN single point, 3 runs (cell with vacuum): from 14 s (16 atoms, 324 k-points) to 46 s (32 atoms, 108 k-points) on 16 vCPUs (AMD EPYC), summing to 1.7 min.", "r²SCAN single point, 3 runs (8 atoms): from 33 s (2,592 k-points) to 77 s (2,772 k-points) on 4 vCPUs (AMD EPYC), summing to 2.9 min.", "Together these used 3.3 vCPU-hours.", "These runs were for 3 cuts of its faces together."]}}